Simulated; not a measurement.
{"formula": "Sc4CoRu", "space_group": "I422", "property": "magnetic ground state among collinear orders", "method": {"name": "r²SCAN", "program": "dft", "known_error": "On metals of V to Ni other than oxides and halides in our tests, it told rightly whether a magnet has a net moment or is an antiferromagnet in 82 of 96, made strong magnets' net moments 14% too large on average, and gave moments to 13 of 22 that have no magnetic order. Its competing phases and elements may have used any of our builds. Put on one zero, their energies agreed within 0.13 meV per atom in nine of ten, but about one magnetic run in fifty ended in another state."}, "notes": ["The moments are spins alone, and a site's is that within a sphere whose radius is about 0.4 of its atom's shortest bond.", "r²SCAN puts the magnetic metals Cr, Fe and Co too low in energy beside many of their compounds, so one that has been made can seem unstable, most of all where that element is among its competing phases.", "Plain r²SCAN's moments in the antiferromagnetic metals that we tested were about right where the measured ones are large, but 1 to 2 μB too high where those are about 2 μB or less. Plain r²SCAN also gives moments, small or large, to many metals that have no magnetic order."], "caution": "Some of these results are doubtful; see the notes after them.", "values": {"magnetic_order": "antiferromagnetic", "kind_of_order_is_decided_in_this_method": true, "net_moment_μB_per_formula_unit": 0.0, "site_moments_μB": {"Sc": [0.1, -0.1, 0.0], "Co": [0.7, -0.7]}, "list_of_orders": [{"order": "the ground state's order (spins opposed in half of the Co–Co pairs at 5.32 Å and none at 6.32 Å)", "energy_meV_per_magnetic_atom": -5.4}, {"order": "spins opposed in all of the Co–Co pairs at 5.32 Å and none at 6.32 Å", "energy_meV_per_magnetic_atom": -4.8}, {"order": "spins opposed in half of the Co–Co pairs at 5.32 Å and half at 6.32 Å (0.5 μB on Co)", "energy_meV_per_magnetic_atom": -0.6}, {"order": "parallel spins on Co (0.6 μB on Co)", "energy_meV_per_magnetic_atom": 0}]}, "structure": {"cell": {"a": 6.317, "c": 5.777}, "sites": [["Sc", "8j", 0.1792, 0.6792, 0.25], ["Co", "2a", 0, 0, 0], ["Ru", "2b", 0, 0, 0.5]], "relaxed_in": "r²SCAN", "starting_structure": "a calculated one, made by putting other elements into a structure from the Materials Project or the Crystallography Open Database and relaxing it with the learned potential PET-OMat"}, "ground_state": {"method": "r²SCAN", "program": "dft", "energy_above_hull_meV_per_atom": 68}, "notes_on_the_results": {"notes": ["By their coarse meshes of k-points, the list's energies can be several meV off.", "Spins are opposed in half of the Co–Co pairs at 5.32 Å and in all at 5.78 Å. The spins form (001) layers 2.9 Å apart, two up and two down. DFT often gives a metal weak moments that the real one lacks, so this one's may not be real.", "This is the lowest state found from seven collinear starts. The list's distances and energies, per Co, are from rougher runs with fewer k-points, on the structure relaxed from parallel spins. With the full k-points, and relaxed only where that promised a gain, this state lies 4.0 meV per Co below the state whose large Co spins are parallel. Relaxing this order promised next to no gain, so its structure is the one to which the parallel start relaxed. The list leaves out the state without moments, which lies at +2.2."]}}